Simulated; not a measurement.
{"formula": "AgBiS2", "space_group": "I4_1/amd", "property": "Bader charges", "method": {"name": "r²SCAN, with Bader's analysis of the density", "program": "our DFT code", "known_error": "In our tests on over 100 crystals, our DFT code's and VASP's mean charges of an element differed by 0.01 e in the median, and by about 0.3 e at most, in perchlorates, where our DFT code's match a calculation with all the electrons."}, "notes": ["A Bader charge is not an oxidation state: in a salt it's usually smaller, and in an alloy it also counts how the atoms share the space.", "Our own script averages the atoms' charges, and gives any maximum of the density on a bond between two like atoms of a non-metal or metalloid to those atoms.", "The values leave out spin–orbit coupling.", "The remaining notes are on the crystal's structure and ground state.", "r²SCAN puts Cu's and Ag's filled d levels too high, so such a compound's gap is typically 0.6 to 1.1 eV too narrow, and can close.", "With spin–orbit coupling a gap in r²SCAN is usually too narrow, so it needn't be nearer the real one than the gap without."], "caution": "The crystal's structure or ground state is in some doubt; see the notes after the results.", "values": {"mean_charges_e": {"Ag": 0.47, "Bi": 1.37, "S": -0.92}, "mean_basin_volumes_Å3": {"Ag": 19.6, "Bi": 21.2, "S": 24.5}}, "structure": {"origin_choice": 2, "cell": {"a": 5.587, "c": 11.523}, "sites": [["Ag", "4a", 0, 0.75, 0.125], ["Bi", "4b", 0, 0.25, 0.375], ["S", "8e", 0, 0.25, 0.1296]], "relaxed_in": "r²SCAN", "starting_structure": "a calculated one from the Alexandria database"}, "ground_state": {"method": "r²SCAN", "program": "our DFT code", "energy_above_hull_meV_per_atom": 41, "magnetic_order": "none"}, "notes_on_the_results": {"notes": ["The remaining notes are on the crystal's structure and ground state.", "The crystal lies 41 meV per atom above another structure of this formula, one from our own calculations in space group P3_121.", "Another structure of this formula, one from the Materials Project in space group R-3m, lies 32 meV per atom below the crystal.", "Spin–orbit coupling takes the ground state's density of states at the Fermi level from 0.00 to 0.03 per eV per atom."]}, "run_times": {"this_property": ["Our DFT code, r²SCAN single point with Bader charges (8 atoms, 200 k-points): 14 s on 4 vCPUs (Intel Xeon)."]}}